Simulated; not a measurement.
{"formula": "ZnGeAs2", "space_group": "I-42d", "property": "relaxed structure and ground state", "method": {"name": "r²SCAN", "program": "VASP 6.6.1", "in_general": "The crystal is relaxed with density functional theory in VASP, a plane-wave PAW code, using r²SCAN, a meta-GGA functional, with spin. DFT starts from a learned potential's guess (PET-MAD or PET-OMat) where that lies near the starting structure, and from the starting structure too where the guess goes far. A few collinear magnetic orders are tried wherever a moment survives, and the relaxation keeps the starting symmetry unless such an order lowers it. All this is at 0 K, for perfectly ordered crystals, without zero-point energy, spin–orbit coupling, a Hubbard U or long-range dispersion forces. VASP gives the energies, forces and stresses, and our own optimiser moves the atoms and the cell, with the stress corrected for the finite cutoff."}, "structure": {"cell": {"a": 5.675, "c": 11.204}, "sites": [["Zn", "4a", 0, 0, 0], ["Ge", "4b", 0, 0, 0.5], ["As", "8d", 0.2507, 0.25, 0.125]], "relaxed_in": "r²SCAN", "starting_structure": "a measured one from the Crystallography Open Database", "before_relaxation": {"space_group": "I-42d", "cell": {"a": 5.67, "c": 11.15}, "sites": [["Zn", "4a", 0, 0, 0], ["Ge", "4b", 0, 0, 0.5], ["As", "8d", 0.264, 0.25, 0.125]]}}, "values": {"volume_Å3_per_atom": 22.55, "density_g_per_cm3": 5.3, "formation_energy_eV_per_atom": -0.23, "cohesive_energy_eV_per_atom": 2.99, "band_gap_eV": 0.56, "least_direct_gap_eV": 0.56, "magnetic_order": "none"}, "measured": ["Measured at an unlisted temperature: a = 5.670 Å and c = 11.150 Å (Pfister, Acta Crystallographica 11, 221, 1958; COD 2310650). The relaxed volume is 0.7% larger. In the measured cell, the relaxed fractional coordinates put every atom within 0.08 Å of its measured place."], "notes_on_the_results": {"notes": ["Relaxed ZnGeAs₂: space group I-42d, 8 atoms in the primitive cell, 22.55 Å³ per atom, 5.30 g/cm³", "Neighbours: Zn has 4 As at 2.45 Å [ZnAs₄ tetrahedron]. Ge has 4 As at 2.44 Å [GeAs₄ tetrahedron]. As has 2 Ge at 2.44 Å and 2 Zn at 2.45 Å. The shortest Zn–Zn distance is 3.99 Å, Zn–Ge 3.99 Å and Ge–Ge 3.99 Å.", "Formation energy: −0.230 eV per atom, from hcp Zn (space group P6_3/mmc), Ge (space group Fd-3m) and black As (space group Cmce, not its usual form).", "Magnetism: no moments survive from a start with parallel spins.", "Band gap (r²SCAN): 0.56 eV, direct, at Γ."]}, "run_times": {"this_calculation": ["VASP, r²SCAN single point, 3 runs (8 atoms): from 1.7 min (32 k-points, spin-polarised, light settings) to 2.3 min (128 k-points) on 4 vCPUs, summing to 6.1 min.", "The learned potential PET-OMat, finite-difference Hessian to precondition DFT's relaxation (8 atoms): 9 s on 4 vCPUs (AMD EPYC).", "VASP, r²SCAN relaxation (8 atoms, 75 k-points, 3 steps): 3.9 min on 16 vCPUs (AMD EPYC).", "VASP, r²SCAN single point with band energies (8 atoms, 147 k-points, bands at 83 k-points): 3.1 min on 16 vCPUs (AMD EPYC).", "Together these used 2.3 vCPU-hours."]}}